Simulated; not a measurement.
{"formula": "Zr2Pt2GaBi", "space_group": "I-42d", "property": "point defect", "of": {"defect": "interstitial H"}, "method": {"name": "r²SCAN supercell at one k-point, searched from several starting structures in PBEsol, corrected for its size, and set against HSE06's band edges", "program": "VASP 6.6.1, with our DFT code for the band edges and the permittivity, and pydefect 0.10.1 for the correction", "known_error": "Hydrogen's levels were 0.07 eV from measured ones on average in eight semiconductors; formation energies were 0.5 eV off for Schottky and Frenkel pairs, nearly all in halides, and a like calculation of neutral oxygen vacancies was 0.8 eV off."}, "notes": ["H₂ is taken as no richer than at 1000 K and 1 bar, and all else is at 0 K.", "Only its likeliest places were calculated, so a lower one may have been missed. Only the nearest neighbours are listed, so longer bonds may be left out.", "The remaining notes are on the crystal's structure and ground state.", "In an intermetallic compound, boride, carbide or silicide of a transition metal, the gap in r²SCAN can be too wide as well as too narrow.", "With spin–orbit coupling a gap in r²SCAN is usually too narrow, so it needn't be nearer the real one than the gap without."], "structure": {"cell": {"a": 6.359, "c": 12.672}, "sites": [["Zr", "8c", 0, 0, 0.2442], ["Pt", "8d", 0.2343, 0.25, 0.125], ["Ga", "4a", 0, 0, 0], ["Bi", "4b", 0, 0, 0.5]], "relaxed_in": "r²SCAN", "starting_structure": "a calculated one from the Open Quantum Materials Database"}, "values": {"host_band_gap_eV": 1.25, "stable_charges": [1, -1], "transition_levels": [{"charges": "+1/-1", "above_valence_band_eV": 0.91, "below_conduction_band_eV": 0.33}], "formation_energy_with_fermi_level_at_valence_band_top_eV": {"+1": 0.62, "-1": 2.45}, "formation_energy_with_fermi_level_in_mid_gap_eV": 1.25, "growth_for_these_energies": {"favours_the_defect": "most", "chemical_potentials_from_elements_at_0_K_eV": {"H": -0.71}, "in_equilibrium_with": ["H₂ gas at 1000 K and 1 bar"]}}, "ground_state": {"method": "r²SCAN", "program": "our DFT code", "energy_above_hull_meV_per_atom": 0, "magnetic_order": "none"}, "notes_on_the_results": {"notes": ["Charges from +1 to −1 were calculated, in a supercell of 60 atoms whose images lie 11.9 Å apart. There, at one mean-value k-point, away from Γ, VASP relaxed 14 defect structures with PBEsol, and then, with r²SCAN, the best at each charge that the defect held. A relaxation stops, often at its first step in the second functional, once it is predicted to gain under 4 meV more in the first or 8 meV in the second, and that gain is counted. One that runs out of steps may have up to 50 meV left. The size correction (after Kumagai and Oba) uses a static permittivity of 22.", "Aligned by the mean electrostatic potential, HSE06's valence-band top lies 0.17 eV below r²SCAN's, and its conduction-band bottom 0.02 eV below r²SCAN's, whose gap is 1.09 eV with the supercell's settings. These values leave out spin–orbit coupling, which narrows the ground state's gap by 0.14 eV. Unless it is said below, a deep level stays put while those edges move, so its depth changes by that edge's shift.", "The level (+1/−1) takes more than one electron at once (negative U), and there the charge 0 lies 0.31 eV higher by a hydrogen-like estimate.", "At a charge of +1, it has 1 Pt at 1.68 Å and 1 Ga at 1.85 Å. At a charge of −1, it has 2 Zr at 2.17 to 2.28 Å and 2 Ga at 2.58 Å."]}, "run_times": {"this_property": ["Our DFT code, r²SCAN single point (12 atoms, 32 k-points): 12 s on 4 vCPUs (AMD EPYC).", "Our DFT code, HSE06 single point with band energies (12 atoms, 75 k-points, bands at 1 k-point): 83 s on 16 vCPUs (AMD EPYC).", "Our DFT code, r²SCAN single point with band energies (12 atoms, 75 k-points, bands at 4 k-points): 15 s on 4 vCPUs (AMD EPYC).", "Our DFT code, r²SCAN DFPT Γ-point phonons, permittivity and Born charges with their ground state (12 atoms, 5×5×5 k-mesh, further k-points of its own for the field's response): 84 s on 16 vCPUs (AMD EPYC).", "pydefect, finite-size charge corrections, 14 runs: 2 to 3 s each on 4 vCPUs (AMD EPYC), summing to 33 s.", "Its runs, timed or not, include those on the perfect crystal, and any on an element, but not those behind its hull of competing phases."]}}